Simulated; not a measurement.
{"formula": "Ba8IrPt2Au", "space_group": "Cmmm", "property": "surface energy and work function", "of": {"face": "(1 1 0)", "terminations": ["Ba, with Ba at 0.13 Å and 2 Pt at 1.57 Å beneath it as cut", "2 Ba, with IrAu at 1.52 Å beneath it as cut"]}, "method": {"name": "r²SCAN on a slab", "program": "dft", "known_error": "In our r²SCAN tests, work functions were 0.2 eV too low on average and up to 0.7 (37 faces of 16 crystals), and five elements' mean surface energies within 21% of measurement; compounds' are untested."}, "notes": ["The surface stress is rough: in our test on one face of a metal, it went from 0.8 to 1.9 N/m with the mesh and the thickness.", "The cut breaks 2.8 Ba–Pt (3.18 Å), 1.4 Ba–Au (3.31 Å) and 1.4 Ba–Ir (3.12 Å) bonds per nm², for the two new faces together.", "The slab's two sides differ, so its energy and stress are their means, and any pair of numbers is in the order of the terminations.", "The slab is bare and stoichiometric. A learned potential (PET-OMat) chose its cut and starting positions, from which r²SCAN relaxed it, with its middle held. A reconstruction may have been missed, and no other thickness was tried.", "The values leave out spin–orbit coupling."], "structure": {"cell": {"a": 10.637, "b": 10.68, "c": 9.334}, "sites": [["Ba", "4i", 0, 0.2918, 0], ["Ba", "4j", 0, 0.3097, 0.5], ["Ba", "8o", 0.2011, 0, 0.2348], ["Ir", "2a", 0, 0, 0], ["Pt", "4l", 0, 0.5, 0.2466], ["Au", "2d", 0, 0, 0.5]], "relaxed_in": "r²SCAN", "starting_structure": "a calculated one from the Alexandria database", "slab": {"atoms": 24, "thickness_A": 15.1, "surface_cell": {"a": 7.54, "b": 9.33, "gamma": 90.0}}}, "values": {"mean_surface_energy_J_per_m2": 0.53, "work_function_eV": [2.1, 2.11], "mean_tensile_surface_stress_averaged_over_directions_N_per_m": 0.3, "outer_atoms_move_out_from_slab_middle_A": [{"Ba": -0.26}, {"Ba": -0.27}]}, "ground_state": {"method": "r²SCAN", "program": "dft", "energy_above_hull_meV_per_atom": 3, "magnetic_order": "none"}, "notes_on_the_results": {"notes": ["Another cut of this face gives 0.56 J/m², as the mean of its two sides.", "The remaining notes are on the crystal's structure and ground state.", "The crystal's relaxation began in space group P2/m with 12 atoms in the primitive cell, and ended within 0.03 Å of the higher symmetry of space group Cmmm."]}, "run_times": {"this_property": ["The learned potential PET-OMat, first guess at the structure, which DFT may not use (12 atoms): 10 s on 4 vCPUs (AMD EPYC).", "The learned potential PET-OMat, screening and relaxations of candidate slabs, 4 runs (at most 112 atoms): from 37 s (1 face) to 5.8 min (13 faces) on 16 vCPUs (AMD EPYC), summing to 8.7 min.", "r²SCAN relaxation in a fixed cell, 5 runs (cell with vacuum): from 59 s (24 atoms, 25 k-points, 4 steps) to 3.6 min (48 atoms, 12 k-points, 7 steps) on 16 vCPUs, summing to 12 min.", "r²SCAN single point, 10 runs: from 35 s (12 atoms, 448 k-points) to 3.0 min (48 atoms, 24 k-points, cell with vacuum) on 16 vCPUs (AMD EPYC), summing to 13 min.", "Together these used 8.8 vCPU-hours.", "These runs were for 5 cuts of its faces together."]}}